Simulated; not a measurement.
{"about": "The threshold displacement energy is the least kinetic energy that one atom of a crystal has to be given for a defect to be left behind. It decides which ions and electrons damage the crystal in plasma etching, ion implantation and electron microscopy, and it depends strongly on the direction of the kick.", "case": "Te, bonded to 3 Sb, in Sb2Te3 (tetradymite structure), kicked in one direction (about 3° off [1 0 −1 0], 64° from pointing at a bonded neighbour)", "series": ["Displacing Te, bonded to 3 Sb, in Sb2Te3 (tetradymite structure), as the kick's direction (indexed in hexagonal axes) changes", "Displacing an atom X, bonded to 3 A, in crystals A2X3 of the tetradymite structure, with the kick's direction fixed (about 3° off [1 0 −1 0], 64° from pointing at a bonded neighbour), as the crystal changes"], "method": "Born–Oppenheimer molecular dynamics in r²SCAN, in VASP (plane waves to 300 eV, the PAW files Sb, Te, one mean-value k-point, no spin, and Gaussian smearing of 0.1 eV), in a cell of 140 atoms at the lattice constants of r²SCAN+rVV10. One atom of the relaxed crystal is given the kick, and our own velocity Verlet integrator moves the atoms on VASP's forces. Friction on the half of the atoms that lie farthest from the kick stands in for the rest of the crystal. A trajectory ends once every atom is back on a site of its own element, though not necessarily its first one, or once the damage has stopped changing. What is left is then relaxed, and counts as damage if an atom is still out of place and the cell lies over 0.5 eV above the perfect one. The kick is raised in strides of 20%, or more while no atom gets far, and the first stride that leaves damage is halved. Where an atom first went over 1.8 bonds and came back, at under two thirds of the threshold, the kicks 9.5% on either side are tried too. This is the bulk crystal, in which the next layer stops an atom that would leave a monolayer.", "limits": "The nuclei are classical and start at rest, with no thermal or zero-point motion, which would blur the threshold. The electrons stay in their lowest state without spin, so excited states and doping play no part. The cell as a whole is neutral, though a vacancy and an interstitial in it can take opposite charges. Damage counts as lasting if it's still there at the end, however small the barrier to its healing, so much of it may not survive at room temperature. A stronger kick doesn't always leave more damage, and a narrow window of damage can be missed between the kicks that were tried, or below them.", "tests_of_the_method": "The cell's size, the friction and the rules for ending a trajectory were tested without DFT, on 180 thresholds in eight classical models of Si, diamond, SiC, GaN, CdTe, quartz and MgO, against longer runs in cells of about 4,000 atoms with no friction, and with the damage relaxed in both. Of the thresholds for any damage, 60% were the same and 86% within 20%, but 8% differed by over a factor of 1.5, and those for a vacancy and an interstitial did about as well. In the same models a search in steps of 9.5% found a lower window of damage in a tenth of the cases, a median 30% lower. The PAW files' errors at short range are from two free atoms' energy in r²SCAN, in VASP at 400 eV, less that with all electrons, in PySCF. Of 24 relaxed vacancy–interstitial pairs that were drawn at random (in Al2O3, AlN, GaAs, Ge, MgO, Si3N4, SiC, SiGe, SiO2), and run for 0.5 ps at about 250 K, 24 lasted. ", "lab_check": "In crystals of this sort these thresholds haven't been checked against measurements. In oxides, the same method's least thresholds for O came out 60% and 72% under two measured ones.", "crystal_in_r²SCAN": {"name": "Sb2Te3 (tetradymite structure)", "axes_in_which_directions_are_indexed_Å": {"a": [4.286, 0.0, 0.0], "b": [-2.143, 3.712, 0.0], "c": [0.0, 0.0, 31.085]}, "volume_per_atom_Å³": 32.96, "masses_Da": {"Sb": 121.76, "Te": 127.6}, "shortest_distance_between_the_supercell's_images_Å": 17.2, "the_struck_atom's_bonds_Å": {"Sb": [2.99, 3.0, 3.01]}, "note": "The cell, and so its axes and volume, are r²SCAN+rVV10's.", "the_struck_atom's_Bader_charge": -0.34, "mean_Bader_charges": {"Sb": 0.59, "Te": -0.39}}, "direction": {"name": "about 3° off [1 0 −1 0], 64° from pointing at a bonded neighbour", "unit_vector": [0.841, 0.54, -0.023], "atoms_near_its_line": [{"element": "Sb", "ahead_Å": 1.1, "aside_Å": 2.8}, {"element": "Sb", "ahead_Å": 1.3, "aside_Å": 2.7}, {"element": "Te", "ahead_Å": 2.55, "aside_Å": 2.95}, {"element": "Te", "ahead_Å": 3.6, "aside_Å": 2.32}, {"element": "Te", "ahead_Å": 3.81, "aside_Å": 1.96}, {"element": "Sb", "ahead_Å": 4.91, "aside_Å": 1.83}]}, "threshold_displacement_energy_in_r²SCAN": {"for_any_lasting_damage": {"eV": 7.93, "between_eV": [7.57, 8.29]}, "for_a_vacancy_and_an_interstitial": {"eV": 7.93, "between_eV": [7.57, 8.29]}, "about": "Each is the middle of the two kicks that it lies between. The second needs an empty site: one that is left over when as many sites as possible are each given an atom of their own, within 0.8 of their shortest bond, or 0.65 for an atom of another element that has a nearer site. The second is usually sought up to three times the first, or 153 eV. The first also counts switched bonds and swapped atoms, if they cost over 0.5 eV. Either counts damage among any of the crystal's elements, and not only the struck one."}, "kicks_tried_in_r²SCAN": [{"kick_eV": 6.91, "outcome": "no damage: the crystal healed", "farthest_move_of_the_struck_atom_Å": 2.89, "most_kinetic_energy_of_another_atom_eV": 0.7, "fs": 492, "steps": 77, "drift_in_energy_as_percent_of_the_kick": 0.0}, {"kick_eV": 7.57, "outcome": "no damage: the crystal healed as it was relaxed", "farthest_move_of_the_struck_atom_Å": 3.18, "most_kinetic_energy_of_another_atom_eV": 0.9, "fs": 487, "steps": 77, "drift_in_energy_as_percent_of_the_kick": -0.2}, {"kick_eV": 8.29, "outcome": "damage (empty sites: 1 Te; atoms between sites or sharing one: 2 Te)", "farthest_move_of_the_struck_atom_Å": 3.94, "most_kinetic_energy_of_another_atom_eV": 1.0, "stored_energy_eV": 3.4, "fs": 645, "steps": 99, "drift_in_energy_as_percent_of_the_kick": -0.1}], "course_of_the_weakest_damaging_kick_in_r²SCAN": {"kick_eV": 8.29, "columns": ["fs", "the struck atom's distance from its site, Å", "its kinetic energy, eV", "the cell's potential energy, eV"], "rows": [[8.04, 0.28, 8.16, 0.13], [11.25, 0.4, 8.05, 0.24], [17.72, 0.62, 7.74, 0.54], [24.34, 0.84, 7.37, 0.91], [34.59, 1.18, 6.74, 1.5], [52.88, 1.73, 5.45, 2.66], [79.27, 2.39, 2.73, 4.78], [120.41, 2.97, 0.64, 5.02], [180.41, 3.41, 0.21, 5.73], [262.91, 3.74, 0.12, 5.75], [397.91, 3.94, 0.03, 5.42], [592.91, 3.63, 0.04, 5.24]], "highest_potential_energy": {"eV": 6.25, "as_percent_of_the_kick": 75, "fs": 210.4, "the_struck_atom's_distance_from_its_site_Å": 3.55}, "most_kinetic_energy_of_another_atom": {"element": "Te", "eV": 1.04, "fs": 112.9}, "closest_approaches_Å": {"Sb–Sb": 3.78, "Sb–Te": 2.55, "Te–Te": 2.6}, "error_of_the_PAW_files_for_two_free_atoms_that_close_as_percent_of_the_kick": "No two atoms came within the range that was tested."}, "what_it_leaves_in_r²SCAN": {"kick_eV": 8.29, "the_struck_atom_ends": "sharing a site of Te with an atom of Te, 3.6 Å from its start", "empty_sites": [{"element": "Te", "from_the_struck_atom's_site_Å": 0.0}], "atoms_out_of_place": 2, "those_atoms": [{"atom": "the struck Te (number 3)", "moved_Å": 3.58, "nearest_site": "Te", "from_that_site_Å": 2.08, "from_the_nearest_empty_site_or_its_periodic_image_Å": 3.58, "shares_that_site_with_number": 63, "neighbours_Å": [["Sb", 2.83], ["Te", 2.87], ["Te", 2.94], ["Te", 3.26]]}, {"atom": "another Te (number 63)", "moved_Å": 0.86, "nearest_site": "Te", "from_that_site_Å": 0.86, "from_the_nearest_empty_site_or_its_periodic_image_Å": 4.53, "shares_that_site_with_number": 3, "neighbours_Å": [["Te", 2.87], ["Sb", 2.93], ["Sb", 2.95]]}], "atoms_that_took_a_like_atom's_site": 0, "stored_energy_eV": 3.4, "stored_as_percent_of_the_kick": 41}, "energies_by_method": {"about": "Single points in VASP, without spin, on the r²SCAN structures from the kick of 8.29 eV, each less the perfect cell's energy in the same method. They show how far the methods agree on the energies behind the threshold, and aren't thresholds themselves.", "potential_energy_of_its_highest_frame": {"r²SCAN": {"eV": 6.25}, "PBEsol": {"eV": 5.4, "percent_over_r²SCAN": -13.5}, "RPBE": {"eV": 6.04, "percent_over_r²SCAN": -3.3}, "HSE06": {"eV": 5.75, "percent_over_r²SCAN": -8.0}, "with_other_settings": {"r²SCAN on four k-points": {"eV": 6.19, "percent_over_r²SCAN": -1.0}}, "the_methods_agree_on_its_sign": true}, "energy_stored_in_the_relaxed_damage": {"r²SCAN": {"eV": 3.4}, "PBEsol": {"eV": 2.95, "percent_over_r²SCAN": -13.1}, "RPBE": {"eV": 3.36, "percent_over_r²SCAN": -1.1}, "HSE06": {"eV": 2.95, "percent_over_r²SCAN": -13.3}, "with_other_settings": {"r²SCAN on four k-points": {"eV": 3.38, "percent_over_r²SCAN": -0.7}}, "the_methods_agree_on_its_sign": true}, "spin": "In r²SCAN, a start from parallel moments on the atoms around the damage finds no lower state with spin."}, "projectiles_from_r²SCAN's_threshold_for_any_damage": {"about": "The least energy with which each could hand a free atom of this element 7.93 eV, in one head-on collision. These aren't a real ion's thresholds: it loses energy on its way in and pushes on several atoms at once, but in a compound can hand on more by way of another element's atom.", "ions_eV": {"H": 255.0, "He": 67.2, "B": 27.5, "F": 17.6, "Ar": 10.9, "As": 8.51, "Xe": 7.93}, "electron_keV": 345.0}, "structures": {"about": "Lengths are in Å, positions are Cartesian, and atoms are counted from 0.", "primitive_cell": {"symbols": ["Sb", "Sb", "Te", "Te", "Te"], "cell": [[2.1429, 1.2372, 10.3616], [-2.1429, 1.2372, 10.3616], [0.0, -2.4744, 10.3616]], "positions": [[0.0, 0.0, 12.3389], [0.0, 0.0, 18.7458], [0.0, 0.0, 0.0], [0.0, 0.0, 6.6796], [0.0, 0.0, 24.4051]]}, "struck_atom_of_the_primitive_cell": 3, "supercell_in_primitive_vectors": [[-4, 1, 2], [0, 3, -4], [0, -4, 3]], "struck_atom_of_the_supercell": {"number": 3, "starts_at": [-2.148, -13.604, -14.039]}, "supercell_after_the_kick_of_8.29_eV": {"symbols": ["Sb", "Sb", "Te", "Te", "Te", "Sb", "Sb", "Te", "Te", "Te", "Sb", "Sb", "Te", "Te", "Te", "Sb", "Sb", "Te", "Te", "Te", "Sb", "Sb", "Te", "Te", "Te", "Sb", "Sb", "Te", "Te", "Te", "Sb", "Sb", "Te", "Te", "Te", "Sb", "Sb", "Te", "Te", "Te", "Sb", "Sb", "Te", "Te", "Te", "Sb", "Sb", "Te", "Te", "Te", "Sb", "Sb", "Te", "Te", "Te", "Sb", "Sb", "Te", "Te", "Te", "Sb", "Sb", "Te", "Te", "Te", "Sb", "Sb", "Te", "Te", "Te", "Sb", "Sb", "Te", "Te", "Te", "Sb", "Sb", "Te", "Te", "Te", "Sb", "Sb", "Te", "Te", "Te", "Sb", "Sb", "Te", "Te", "Te", "Sb", "Sb", "Te", "Te", "Te", "Sb", "Sb", "Te", "Te", "Te", "Sb", "Sb", "Te", "Te", "Te", "Sb", "Sb", "Te", "Te", "Te", "Sb", "Sb", "Te", "Te", "Te", "Sb", "Sb", "Te", "Te", "Te", "Sb", "Sb", "Te", "Te", "Te", "Sb", "Sb", "Te", "Te", "Te", "Sb", "Sb", "Te", "Te", "Te", "Sb", "Sb", "Te", "Te", "Te"], "cell": [[-10.7144, -8.6604, -10.3616], [-6.4286, 13.6091, -10.3616], [8.5715, -12.3719, -10.3616]], "positions": [[-2.09, -13.6, -8.4], [-2.17, -13.61, -2.01], [-2.18, -13.64, -20.8], [0.99, -11.9, -14.27], [-2.3, -13.69, 3.45], [-4.27, -9.96, -8.44], [-4.29, -9.91, -1.96], [-4.36, -9.86, -20.79], [-4.34, -9.9, -14.03], [-4.37, -9.88, 3.55], [-6.42, -6.23, -8.46], [-6.37, -6.29, -1.93], [-6.5, -6.17, -20.76], [-6.45, -6.2, -14.08], [-6.44, -6.18, 3.66], [-6.45, -8.63, 1.92], [-6.48, -8.57, 8.38], [-6.41, -8.72, -10.43], [-6.44, -8.66, -3.7], [-6.43, -8.66, 14.03], [-8.64, -2.54, -8.54], [-8.46, -2.69, -1.97], [-8.6, -2.47, -20.71], [-8.58, -2.48, -14.06], [-8.56, -2.49, 3.69], [-8.62, -4.92, 1.94], [-8.58, -4.95, 8.4], [-8.58, -5.02, -10.44], [-8.66, -5.04, -3.63], [-8.62, -5.04, 13.88], [-10.8, 1.25, -8.51], [-10.71, 1.54, -2.01], [-10.65, 1.24, -20.72], [-10.73, 1.25, -14.07], [-10.7, 1.24, 3.67], [-2.15, -6.12, -8.26], [-2.03, -6.26, -1.97], [-2.13, -6.19, -20.74], [-2.17, -6.03, -14.02], [-2.09, -6.21, 3.7], [-2.06, -8.67, 1.97], [-2.14, -8.4, 8.4], [-2.13, -8.67, -10.43], [-2.11, -8.68, -3.67], [-2.15, -8.61, 14.08], [-4.34, -2.42, -8.41], [-4.09, -2.62, -1.92], [-4.32, -2.49, -20.74], [-4.3, -2.44, -14.05], [-4.24, -2.5, 3.73], [-4.25, -4.96, 2.07], [-4.3, -4.84, 8.37], [-4.29, -4.96, -10.39], [-4.18, -5.06, -3.62], [-4.31, -4.92, 14.07], [-6.44, 1.29, -8.39], [-6.18, 1.39, -1.64], [-6.36, 1.27, -20.64], [-6.43, 1.25, -14.05], [-6.43, 1.25, 3.69], [-6.46, -1.21, 1.99], [-6.44, -1.21, 8.37], [-6.44, -1.26, -10.4], [-6.28, -2.07, -3.83], [-6.51, -1.26, 14.07], [-8.56, 2.44, 1.97], [-8.55, 2.46, 8.4], [-8.6, 2.47, -10.38], [-9.03, 3.03, -3.84], [-8.58, 2.43, 14.04], [2.31, -8.58, 1.86], [2.2, -8.59, 8.42], [2.13, -8.48, -10.29], [2.16, -8.67, -3.67], [2.13, -8.65, 14.04], [-0.02, -2.4, -8.36], [0.08, -2.53, -1.93], [0.09, -2.53, -20.66], [0.0, -2.42, -14.04], [0.1, -2.5, 3.72], [0.11, -4.98, 2.03], [0.0, -4.88, 8.41], [0.0, -4.85, -10.31], [0.07, -4.98, -3.66], [0.0, -4.86, 14.09], [-2.16, 1.27, -8.34], [-2.07, 1.22, -1.96], [-2.03, 1.14, -20.65], [-2.14, 1.28, -14.04], [-2.14, 1.23, 3.68], [-2.1, -1.3, 2.03], [-2.16, -1.2, 8.4], [-2.16, -1.19, -10.32], [-2.1, -1.29, -3.65], [-2.16, -1.22, 14.1], [-4.27, 2.5, 2.0], [-4.26, 2.51, 8.39], [-4.28, 2.46, -10.33], [-4.24, 2.5, -3.57], [-4.28, 2.48, 14.08], [-6.48, 6.26, 2.02], [-6.32, 6.16, 8.37], [-6.36, 6.15, -10.31], [-6.41, 6.26, -3.68], [-6.34, 6.17, 14.05], [6.46, -8.66, 2.02], [6.44, -8.68, 8.35], [6.43, -8.67, -10.38], [6.42, -8.6, -3.69], [6.41, -8.65, 13.99], [4.39, -4.94, 1.96], [4.26, -4.93, 8.34], [4.27, -4.89, -10.36], [4.38, -5.01, -3.7], [4.28, -4.97, 14.02], [2.17, -1.27, 1.98], [2.12, -1.21, 8.36], [2.12, -1.2, -10.35], [2.17, -1.31, -3.68], [2.16, -1.21, 14.05], [-0.01, 2.45, 2.0], [-0.05, 2.46, 8.4], [-0.05, 2.46, -10.29], [0.01, 2.42, -3.71], [0.02, 2.47, 14.08], [-0.02, 0.02, 12.38], [0.02, -0.07, 18.71], [0.04, -0.03, 0.01], [-0.06, 0.03, 6.67], [0.01, -0.01, 24.39], [-2.18, 6.2, 1.96], [-1.89, 6.27, 8.1], [-2.03, 6.21, -10.36], [-2.14, 6.2, -3.7], [-2.09, 6.2, 14.06], [-4.32, 9.92, 2.02], [-4.24, 9.84, 8.38], [-4.25, 9.86, -10.33], [-4.31, 9.93, -3.7], [-4.23, 9.89, 14.04]]}}, "run_times": ["r²SCAN+rVV10 relaxation of the crystal's own cell in VASP (5 atoms): 5,179 s on 16 vCPUs (AMD EPYC).", "r²SCAN relaxation in VASP (140 atoms): 598 s on 32 vCPUs (AMD EPYC).", "a leg of a r²SCAN trajectory in VASP, 6 runs (140 atoms): 814 to 3,674 s each on 32 vCPUs (AMD EPYC, Intel Xeon).", "r²SCAN relaxation after a trajectory, in VASP, 2 runs (140 atoms): 651 to 890 s each on 32 vCPUs (AMD EPYC).", "single points in VASP (r²SCAN, PBEsol, RPBE), 3 runs (140 atoms): 188 to 442 s each on 32 vCPUs (AMD EPYC, Intel Xeon).", "single point in VASP (r²SCAN), 4 runs (140 atoms): 384 to 684 s each on 32 vCPUs (AMD EPYC, Intel Xeon).", "single points in VASP (r²SCAN, HSE06), 3 runs (140 atoms): 2,939 to 5,350 s each on 32 vCPUs (AMD EPYC).", "r²SCAN single point in VASP, with Bader's charges by critic2 (140 atoms): 302 s on 32 vCPUs (Intel Xeon)."]}